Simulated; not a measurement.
{"formula": "Ag2BeBr4", "space_group": "I-42m", "property": "spin–orbit splittings at the band edges", "method": {"name": "r²SCAN with spin–orbit coupling", "program": "dft", "known_error": "In our tests on 11 semiconductors with no atom heavier than tellurium, r²SCAN's split-off energies were typically 5% under the measured ones (in Carrier and Wei, arXiv:cond-mat/0403409), while its gaps are usually too narrow, and its spin splittings have had only one test against measurement (Sakano et al., arXiv:1205.3005)."}, "notes": ["The bands, and so the gap, were made self-consistent with spin–orbit coupling, with no atom moved.", "The remaining notes are on the crystal's structure and ground state.", "r²SCAN+rVV10 puts Cu's and Ag's filled d levels too high, so such a compound's gap is typically 1 to 2 eV too narrow, and can close."], "values": {"r²SCAN_gap_without_the_coupling_eV": 2.88, "r²SCAN_gap_with_the_coupling_eV": 2.81, "valence_top_at": "Γ", "conduction_bottom_at": "Γ", "valence_spin_splitting_meV": 7, "valence_spin_splitting_coefficient_α_eV_Å": 0.15, "conduction_spin_splitting_meV": 0, "conduction_spin_splitting_coefficient_α_eV_Å": "under 0.05"}, "structure": {"cell": {"a": 5.949, "c": 11.052}, "sites": [["Ag", "4d", 0, 0.5, 0.25], ["Be", "2a", 0, 0, 0], ["Br", "8i", 0.2238, 0.2238, 0.1019]], "relaxed_in": "r²SCAN+rVV10", "starting_structure": "a calculated one, made by putting other elements into a structure from the Materials Project or the Crystallography Open Database and relaxing it with the learned potential PET-OMat"}, "ground_state": {"method": "r²SCAN+rVV10", "program": "dft", "energy_above_hull_meV_per_atom": 43, "magnetic_order": "none"}, "notes_on_the_results": {"notes": ["Without the coupling, neither edge is a threefold level that lies clear of the other bands, so no split-off energy is given.", "Spins at the valence edge: the band's two branches lie 6.9 meV apart. The edge lies 0.025 Å⁻¹ from Γ, where time reversal makes them meet, and under 1 meV higher than the band there. Near Γ they part by 2αk, with a linear coefficient α of 0.15 eV Å across [0 0 1] and next to nothing along it. The two branches carry next to no spin.", "Spins at the conduction edge: the band's two branches lie within 1 meV of each other. Near Γ they have no splitting that is linear in k, or one with a coefficient under 0.05 eV Å. The fit gives about 0.028, which is too small to be resolved here."]}, "run_times": {"this_property": ["r²SCAN single point, 2 runs (7 atoms): 6 s (75 k-points) and 13 s (200 k-points) on 4 vCPUs (Intel Xeon).", "r²SCAN single point with band energies, 2 runs (7 atoms, 75 k-points): 5 s (bands at 3 k-points) and 10 s (bands at 49 k-points) on 4 vCPUs.", "r²SCAN+SOC single point with band energies (7 atoms, 75 k-points, with a search for the band edges over many further k-points): 12 s on 16 vCPUs (Intel Xeon).", "Together these used 5.5 vCPU-minutes."]}}